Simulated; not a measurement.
{"formula": "NiBi4", "space_group": "P4/nbm", "property": "orbital make-up of the electronic states", "method": {"name": "r²SCAN+rVV10, with Löwdin's projections of the states", "program": "our DFT code", "known_error": "In our tests on 61 crystals, our DFT code and VASP agreed within 0.05 eV on a centre and 1 point on a share nine times in ten, but another choice of orbitals often changes a share by 10 to 60% of itself, and typically moves a centre by 0.1 eV, or by 0.3 for an early metal's d and 0.7 for a metal's p."}, "notes": ["Our DFT code projects the states on free atoms' orbitals, made orthogonal by Löwdin's method, and our own script averages over energy, so counts and shares are approximate.", "A shell's centre is the mean energy of the middle 80% of its filled states, over all its element's atoms, and its marks are the means around their 10% and 90% points. Its count includes its share of the bonds, so a formally empty shell has one too.", "Energies are from the Fermi level, and states are counted down to −12 eV, or −17 for Bi 6s and Bi 6p. A shell may have gaps between its marks, so its centre is a mean and needn't be a level. Weight in a distant band can pull a mark far out, and the centre too.", "Densities of states are of both spins, and are converged to about 5%, except beside narrow peaks and in dips. Those at the Fermi level are averaged over about 0.1 eV, so beside a steep edge they take in its tail.", "The rest of the states lies in shells that aren't named, such as most elements' outer s, or in no orbital, as between the atoms. Most metals' empty p shells aren't projected on, so their neighbours' counts and shares take in part of that weight.", "These states are calculated without spin–orbit coupling, which would split Bi 6p."], "values": {"filled_shells": {"Ni 3d": {"electrons_per_atom": 8.9, "centre_eV": -1.87, "lower_mark_eV": -3.0, "upper_mark_eV": -1.0}, "Bi 6s": {"electrons_per_atom": 1.9, "centre_eV": -10.98, "lower_mark_eV": -13.0, "upper_mark_eV": -5.7}, "Bi 6p": {"electrons_per_atom": 3.1, "centre_eV": -3.14, "lower_mark_eV": -7.4, "upper_mark_eV": -0.7}}, "states_at_the_fermi_level_per_eV_per_atom": 0.49, "mean_states_per_eV_per_atom_in_ranges_from_the_fermi_level": {"−1.5 to 0 eV": 0.69, "−0.3 to 0 eV": 0.57, "0 to 0.3 eV": 0.43, "0 to 1.5 eV": 0.51}, "shares_at_the_fermi_level_percent": {"Bi 6p": 66, "Ni 3d": 23, "Bi 6s": 7, "the rest": 4}, "states_at_the_fermi_level_per_eV_per_atom_of_its_element": {"Ni 3d": 0.55, "Bi 6s": 0.042, "Bi 6p": 0.41}}, "structure": {"origin_choice": 2, "cell": {"a": 6.519, "c": 6.299}, "sites": [["Ni", "2a", 0.25, 0.25, 0], ["Bi", "8m", 0.0638, 0.9362, 0.2466]], "relaxed_in": "r²SCAN+rVV10", "starting_structure": "a calculated one, made by putting other elements into a structure from the Materials Project or the Crystallography Open Database and relaxing it with the learned potential PET-OMat"}, "ground_state": {"method": "r²SCAN+rVV10", "program": "our DFT code", "energy_above_hull_meV_per_atom": 98, "magnetic_order": "none"}, "notes_on_the_results": {"notes": ["Within 1.5 eV of the Fermi level the density of states, per eV and atom and averaged over about 0.1 eV, is highest (1.62) at the lower end of that range. Within 1.5 eV of the Fermi level it is lowest (0.41) at +0.20 eV."]}, "run_times": {"this_property": ["Our DFT code, r²SCAN+rVV10 single point with density of states (10 atoms, 6×6×6 k-mesh, 1,100-point k-mesh for the density of states): 26 s on 16 vCPUs (AMD EPYC)."]}}